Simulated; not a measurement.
{"formula": "Ba4Zr3TiO12", "space_group": "I4mm", "property": "vacancy", "of": {"defect": "Ti vacancy", "charge": 0}, "method": {"name": "r²SCAN supercell, relaxed in a fixed cell", "program": "dft", "known_error": "In 25 pure metals the vacancy's energy was 0.3 eV from the measured one on average and up to 1.1 eV off, and five vacancies other than O's in compounds with a gap were 0.2 to 1.1 eV too low; no alloy or metallic compound was checked, and of magnetic compounds only two oxides, whose O vacancies were 0.3 and 0.9 eV too high."}, "notes": ["Those differ slightly, which adds to the error of any difference between the runs, and can by itself fail a check.", "It is in a supercell of 80 atoms that repeats every 11.7 Å.", "In the compound the chemical potential of Ti is at most its element's, and wherever it is lower, the vacancy costs less by as much.", "Only the neutral defect was calculated, though in a crystal with a gap a charged one may cost less.", "The remaining notes are on the crystal's structure and ground state.", "In a wide-gap oxide of Ti, V, Nb, Ta, Mo or W, the gap in r²SCAN is typically 0 to 15% below the measured edge of absorption, by our tests."], "caution": "Some of these results are doubtful; see the notes after them.", "values": {"formation_energy_with_its_atom_put_in_its_element_eV": 14.99, "the_same_with_no_atom_moved_eV": 18.23, "element_as": "ω-Ti (space group P6/mmm, lower in r²SCAN than its usual form)", "change_of_net_moment_muB": 2.0}, "structure": {"cell": {"a": 8.302, "c": 8.323}, "sites": [["Ba", "8c", 0.2495, 0.2495, 0], ["Zr", "2a", 0, 0, 0.2465], ["Zr", "4b", 0, 0.5, 0.2521], ["Ti", "2a", 0, 0, 0.7446], ["O", "2a", 0, 0, -0.0012], ["O", "2a", 0, 0, 0.5141], ["O", "4b", 0, 0.5, 0.0032], ["O", "8d", 0.2421, 0, 0.7533], ["O", "8d", 0.25, 0, 0.2558]], "relaxed_in": "r²SCAN", "starting_structure": "an ordered model of a disordered alloy, made by putting other elements into a structure from the Materials Project or the Crystallography Open Database and relaxing it with the learned potential PET-OMat"}, "ground_state": {"method": "r²SCAN", "program": "dft", "energy_above_hull_meV_per_atom": 10, "magnetic_order": "none"}, "notes_on_the_results": {"notes": ["Relaxing moves the nearest atoms: 6 O by between 0.95 Å inwards and 0.25 Å outwards. That counts only the distance from the site, and the whole move is up to 1.43 Å. The distances that shorten by 0.4 Å or more, to under 3.6 Å, are 1 O–O from 2.83 to 1.25 Å and 1 O–O from 4.03 to 3.00 Å.", "The crystal's gap in r²SCAN is 3.10 eV, and the vacancy leaves 2.0 empty states in it, about 1.0 eV above the valence band.", "Many real oxides, nitrides and halides trap a hole on one or two anions beside a cation's vacancy, and a functional without exact exchange tends to spread it. So such a vacancy's empty levels may lie much deeper in the gap, and nothing here shows that it is a shallow acceptor.", "A learned potential (PET-OMat) gave DFT its first guess. It also pushed the atoms around this vacancy to look for other minima, and the lowest that it reached in that way led DFT to the form that counts. Such a search can miss a still lower one. Five further starting structures for DFT had a new bond or two between the vacancy's anions. Those gave no clearly lower form. Also relaxed: the same site from a starting structure with bonded anions, 0.12 eV higher (its largest move is O's 0.85 Å and its shortest new contact is O–O at 1.23 Å); the same site from a starting structure with bonded anions, 1.27 eV higher (its largest move is O's 1.23 Å, its shortest new contact is O–O at 1.47 Å and its highest filled level lies about 1.1 eV above the valence band); the same site from the undistorted crystal, 2.01 eV higher (its largest move is O's 0.25 Å); the same site from a starting structure with bonded anions, 2.04 eV higher."]}, "run_times": {"this_property": ["The learned potential PET-OMat, relaxations of a supercell with a vacancy (79 atoms, 1 defect position): 53 s on 16 vCPUs (AMD EPYC).", "r²SCAN relaxation in a fixed cell, 13 runs (2×2×2 k-mesh): from 28 s (79 atoms, 6 steps) to 2.5 min (79 atoms, spin-polarised, 10 steps) on 16 vCPUs (AMD EPYC), summing to 20 min.", "r²SCAN single point, 16 runs: from 34 s to 3.5 min (both of those: 79 atoms, 2×2×2 k-mesh, spin-polarised) on 16 vCPUs (AMD EPYC), summing to 17 min.", "r²SCAN single point, 2 runs (20 atoms): 13 s (32 k-points) and 23 s (4×4×4 k-mesh) on 4 vCPUs (AMD EPYC).", "r²SCAN single point, 4 runs (79 atoms, 2×2×2 k-mesh, spin-polarised): 2.0 to 3.0 min each on 16 vCPUs (AMD EPYC), summing to 9.8 min.", "Together these used 13 vCPU-hours.", "Its runs, timed or not, include those on the perfect crystal, but not any shared ones behind its element's energy."]}}